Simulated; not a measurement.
{"title": "Diffusion of Au through IrAl, by Al vacancies", "series": ["Au in intermetallic compounds, on a host atom's site", "Guests in IrAl, on the Al site"], "method": "Plane-wave PAW DFT in our DFT code, in a neutral periodic cell of the ideal crystal, of fixed size, at 0 K, with no zero-point energy or spin–orbit coupling. The learned potential PET-OMat-S 1.0 proposed starting structures, and gives none of the values. r²SCAN relaxed them with quicker settings: a 2×2×2 k-mesh, a smearing of 0.2 eV, coarser grids, larger cores for a host's late metals, and plane waves that fade out around 390 eV. r²SCAN's energies are single points at those structures, on a 5×5×5 mesh (interpolated from a coarser one) with that cutoff at 570 eV and a search for lower electronic and magnetic states, and are extrapolated from a smearing of 0.1 eV to none. PBEsol, RPBE and optB86b-vdW gave single points on the coarse mesh, with spin only where r²SCAN has moments and with those structures stretched to each one's own lattice, and take r²SCAN's correction for the mesh.", "search": "The potential found 13 forms and tried 89 paths between them. r²SCAN then made 13 relaxations, screened the saddles that could matter by single points, and made 2 climbing-image elastic bands, from bent starts. No saddle's vibrations were calculated. The search allows one vacancy, within 5.4 Å of the guest, and at most one host atom on a wrong site, so it leaves out clusters of vacancies. This is diffusion through the perfect lattice, while in a real film grain boundaries are often much faster.", "definitions": "The migration barrier is the highest saddle of the lowest path found on which the guest can travel without end, over the defect's lowest form. The pair has to travel as a whole, so the vacancy must also get round the guest, or leave it and come back. A binding energy is positive where the two attract. The activation energies are the highest saddle over the lone guest on its site, with and without the cost of making the vacancy, and hold at low temperature while few guests are paired. But where a vacancy costs less than the binding energy, most guests on these sites are paired in equilibrium, so the one with equilibrium vacancies counts from the pair, and equals the migration barrier. Clusters aren't allowed for. A guest that prefers another sort of site has to pay that difference too. A removed host atom joins its own pure element (face-centred cubic Ir; face-centred cubic Al), so energies for different sites aren't for one equilibrium. A relaxation volume is by how much the defect would swell a free crystal, and directions are on the conventional cell's three axes.", "known_errors": "Against measurements, the main method's activation energies with equilibrium vacancies, taken at a pure element's chemical potential or midway between the two and not at these records' narrower limits, were 51% off on average (2.25 eV, and at worst 101% too high, for Mo in MoSi₂) for 10 cases in TiC, ZrC, NbC, NiAl, MoSi₂, TiSi₂, CoSi₂ and TiN, and 9 were too high. That misses our mark for the values. The other functionals erred alike. The cell's size and the search's limits explain a part. The rest, which wasn't tested, is probably that real samples are off stoichiometry, and diffuse by clusters of defects or along boundaries. So diffusion in a real film may be many decades faster. The barrier wasn't checked apart from the other terms. In tests, a final mesh 1.6 times as dense moved 9 barriers by 0.01 eV on average (0.4% of their size, and 0.03 eV at most), and 21 vacancies' formation energies by 0.03 eV on average (1.4% of their size, and 0.13 eV at most). Cells of twice the size moved 14 barriers by 0.09 eV on average (3.0% of their size, and 0.39 eV at most), and 12 vacancies' formation energies by 0.07 eV on average (2.3% of their size, and 0.29 eV at most). VASP in our DFT code's place moved 7 barriers by 0.01 eV on average (0.3% of their size, and 0.02 eV at most), and 4 vacancies' formation energies by 0.01 eV on average (0.3% of their size, and 0.02 eV at most). The search can miss a lower path or form. Of 53 routes that a test searched again, twice as hard and with other potentials, 4 ended with a saddle or a resting form over 0.1 eV lower, and 2 with one that much higher, by up to 23% of the barrier. Binding energies are less sure in proportion. The denser mesh moved 7 of them by 0.03 eV on average (9% of their size, and 0.06 eV at most), and the larger cells moved 10 by 0.04 eV (10%, and 0.14 eV at most).", "doubts": ["Some of these results are doubtful; see the notes after them."], "host": {"name": "IrAl", "structure": "CsCl type", "space_group": "Pm-3m (221)", "r²SCAN lattice constants, Å": [2.994, 2.994, 2.994], "r²SCAN bulk modulus, GPa": 250, "supercell": "108 sites, at least 12.7 Å from their images", "formation energy, eV per atom": {"r²SCAN": -1.04, "PBEsol": -0.93, "RPBE": -0.92, "optB86b-vdW": -0.93}, "r²SCAN mean Bader charges, e": {"Ir": -2.33, "Al": 2.33}}, "values": {"migration barrier, eV": {"r²SCAN": 2.42, "PBEsol": 2.5, "RPBE": 2.15, "optB86b-vdW": 2.27}, "vacancy's formation energy, eV": {"against pure Al": {"r²SCAN": 1.37, "PBEsol": 1.52, "RPBE": 1.24, "optB86b-vdW": 1.32}}, "binding energy of the lowest pair, eV": {"r²SCAN": -0.23, "PBEsol": -0.2, "RPBE": -0.21, "optB86b-vdW": -0.21}, "activation energy at a fixed concentration of vacancies, eV": {"r²SCAN": 2.65, "PBEsol": 2.69, "RPBE": 2.36, "optB86b-vdW": 2.48}, "r²SCAN binding energy of a pair 5.19 Å apart, partly with the quicker settings, eV": -0.28, "the path's highest hop that moves the guest": {"in which": "the guest moves 2.84 Å", "its top over the lowest pair, eV": {"r²SCAN": 2.42, "PBEsol": 2.5, "RPBE": 2.15, "optB86b-vdW": 2.27}}, "directions": "That barrier is for travel in all three dimensions.", "agreement": "r²SCAN, PBEsol, RPBE and optB86b-vdW put the migration barrier from 2.15 to 2.50 eV, a spread of 14% of r²SCAN's value."}, "rates": {"about": "Each is log₁₀ of a rate in s⁻¹, as ν exp(−E/kT) with that functional's energy. ν is 2.7 THz, the frequency in a sine-shaped well of the limiting hop's r²SCAN height, length and mass. That leaves out the entropy and the number of equivalent hops, which can add two or more decades, and an error of 0.1 eV is 0.75 decades at 400 °C.", "one pair's passages over the highest saddle": {"100 °C": {"r²SCAN": -20.3, "PBEsol": -21.3, "RPBE": -16.6, "optB86b-vdW": -18.2}, "400 °C": {"r²SCAN": -5.7, "PBEsol": -6.3, "RPBE": -3.7, "optB86b-vdW": -4.6}, "800 °C": {"r²SCAN": 1.1, "PBEsol": 0.7, "RPBE": 2.3, "optB86b-vdW": 1.8}}}, "the lowest form, in r²SCAN": {"form": "The guest is on a site of Al, 0.0 Å from its centre. Empty site: Al (4.2 Å from the guest).", "guest's nearest atoms' distances, Å": {"Ir": [2.69, 2.69, 2.7, 2.7, 2.7, 2.7, 2.7, 2.7], "Al": [2.94, 2.94, 2.97, 2.97, 2.97, 2.97]}, "guest's Bader charge, e": -0.36, "guest's Bader volume, Å³": 15.5, "guest's moment, μB": 0.0, "relaxation volume, Å³": -1.0, "atoms around the guest (x y z from it, Å)": "Ir 1.56 -1.54 1.56; Ir 1.55 1.55 1.55; Ir -1.56 -1.55 1.56; Ir -1.56 -1.55 -1.56; Ir -1.56 1.55 1.56; Ir 1.56 -1.55 -1.57; Ir -1.56 1.55 -1.56; Ir 1.56 1.55 -1.57; Al 0.02 -2.94 0.02; Al 0.02 2.94 0.02; Al -2.97 0.00 0.00; Al 0.06 0.00 2.97; Al 2.97 0.00 0.06; Al 0.00 0.00 -2.97"}, "the highest saddle, in r²SCAN": {"on a hop in which": "the guest moves 2.84 Å", "guest's nearest atoms' distances, Å": {"Ir": [2.46, 2.46, 2.46, 2.46]}, "guest's Bader charge, e": -0.2, "guest's Bader volume, Å³": 18.2, "guest's moment, μB": 0.0, "relaxation volume, Å³": 7.6, "atoms around the guest (x y z from it, Å)": "Ir 0.00 1.74 1.74; Ir 0.00 -1.75 1.74; Ir 0.00 1.74 -1.74; Ir 0.00 -1.74 -1.74; Al -1.46 0.00 2.95; Al 1.46 0.00 2.95; Al 1.46 0.00 -2.95; Al -1.46 0.00 -2.95; Al 1.47 2.95 0.00; Al -1.47 2.95 0.00; Al 1.47 -2.95 0.00; Al -1.47 -2.95 0.00"}, "path": {"about": "Energies here are r²SCAN's with the quicker settings, over form A, which is the lowest with the final ones. These hops can be repeated without end, and each round advances the guest by 1.73 Å along [1 -1 -1] on average.", "forms": {"A": {"energy, eV": 0.0, "form": "The guest is on a site of Al, 0.0 Å from its centre. Empty site: Al (4.2 Å from the guest)."}, "B": {"energy, eV": 0.04, "form": "The guest is on a site of Al, 0.08 Å from its centre. Empty site: Al (2.9 Å from the guest)."}}, "hops": [{"from": "A", "to": "B", "in which": "an atom of Al moves 2.87 Å", "top, eV": 2.14}, {"from": "B", "to": "B", "in which": "the guest moves 2.84 Å", "top, eV": 2.37}, {"from": "B", "to": "A", "in which": "an atom of Al moves 2.87 Å", "top, eV": 2.14}]}, "notes_on_the_results": {"doubts": ["In r²SCAN this ideal crystal would gain by forming vacancies at any chemical potentials, so a real one probably differs from it, and nothing is given for an equilibrium.", "In r²SCAN the guest and a vacancy on the Al sites still repel by 0.28 eV when 5.19 Å apart. If that comes from the cell's size, that site's solution, binding and activation energies are off by up to as much."]}, "run_times": ["r²SCAN relaxation of the perfect supercell, in our DFT code (108 atoms): 48 s on 16 vCPUs (AMD EPYC).", "r²SCAN single points at the full cutoff, on the fine mesh with a search for lower electronic states, and on the coarse mesh, in our DFT code, 7 runs (107 to 108 atoms): 35 to 43 s each on one H100.", "single points in PBEsol, RPBE, optB86b-vdW, in our DFT code, 4 runs (107 to 108 atoms): 11 to 43 s each on one H100.", "relaxations of a reference crystal or molecule in each functional, in our DFT code, 8 runs (1 to 2 atoms): 6 to 31 s each on 8 vCPUs (AMD EPYC, Intel Xeon).", "a search for forms and paths with the learned potential PET-OMat-S 1.0, which only proposes structures (107 atoms): 707 s on 8 vCPUs (Intel Xeon).", "a stretch of the search for the lowest path, which is many r²SCAN relaxations and elastic bands, in our DFT code (107 atoms): 56 s on one H100.", "a search for single sites' forms with the learned potential PET-OMat-S 1.0, which only proposes structures, 2 runs (107 to 108 atoms): 72 to 178 s each on 4 vCPUs (AMD EPYC, Intel Xeon).", "r²SCAN relaxations of one site, in our DFT code, 2 runs (107 to 108 atoms): 50 to 69 s each on 8 vCPUs (AMD EPYC, AMD EPYC 9755)."]}